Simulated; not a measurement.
{"formula": "BaRuO3", "space_group": "R-3m", "property": "a calculation that gave no result", "of": "the optical frequencies, with the atoms that move in each", "method": {"name": "lattice dynamics at Γ, starting from the crystal as relaxed in optB88-vdW", "program": "VASP 6.6.1", "in_general": "The harmonic frequencies at the zone centre of the primitive cell are calculated in the ground state's own method and magnetic order, for a metal or an insulator. They leave out the longitudinal shift, anharmonicity and the rest of the zone, so they can't show that a crystal is stable. Against 15 or more crystals' measurements, r²SCAN's and HSE06's highest frequency was typically 2 or 3% off, more if soft. Our DFT code gives the force constants, or VASP the forces on displaced atoms, from which our own scripts take them. The scripts impose the crystal's symmetry and the acoustic sum rule, and find the modes."}, "notes": ["Its times may leave out other runs that it had begun."], "structure": {"cell": {"a": 5.759, "c": 21.756}, "sites": [["Ba", "3a", 0, 0, 0], ["Ba", "6c", 0, 0, 0.2186], ["Ru", "3b", 0, 0, 0.5], ["Ru", "6c", 0, 0, 0.3831], ["O", "9e", 0.5, 0, 0], ["O", "18h", 0.1568, 0.8432, 0.5589]], "relaxed_in": "optB88-vdW", "starting_structure": "a calculated one from the Materials Project"}, "notes_on_the_results": {"notes": ["VASP's forces in the displaced cells contradict one another, since two force constants that have to be equal differ by 1.5 eV/Å²."]}, "run_times": {"this_calculation": ["VASP, optB88-vdW forces in one displaced cell for Γ phonons, 24 runs (15 atoms, 500 k-points, spin-polarised): 18 min to 3.5 h each on 16 vCPUs, summing to 21 h."]}}